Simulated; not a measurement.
{"formula": "Zn3GaCr8S16", "space_group": "R3m", "property": "electric field gradients and quadrupole couplings", "method": {"name": "r²SCAN", "program": "dft", "known_error": "In our tests on 74 crystals, none a known magnet or with a U, 83 quadrupole couplings lay typically 10% from the measured ones, but small ones can be far off, and in four salts with nearly degenerate d orbitals Fe's Mössbauer splittings were mostly 1.6 to 3 times too large."}, "notes": ["The gradients are those of the magnetic state, whose order, uneven filling of the orbitals or slight distortion can give a site a gradient or an asymmetry that the structure's symmetry forbids.", "The remaining notes are on the crystal's structure and ground state.", "Without a U, r²SCAN can turn an insulating sulfide or selenide with moments into a metal, as r²SCAN did GaV₄S₈ in our tests, though most such metals had no gap in HSE06 either.", "r²SCAN can give a metal moments that are too large, or that the real one lacks, and can choose the wrong order."], "caution": "Some of these results are doubtful; see the notes after them.", "values": {"sites": null}, "structure": {"cell": {"a": 7.074, "c": 34.644}, "sites": [["Zn", "3a", 0, 0, 0], ["Zn", "3a", 0, 0, 0.125], ["Zn", "3a", 0, 0, 0.4999], ["Ga", "3a", 0, 0, 0.6248], ["Cr", "3a", 0, 0, 0.3135], ["Cr", "3a", 0, 0, 0.8121], ["Cr", "9b", 0.1654, 0.8346, 0.8954], ["Cr", "9b", 0.1659, 0.8341, 0.3959], ["S", "3a", 0, 0, 0.1924], ["S", "3a", 0, 0, 0.4327], ["S", "3a", 0, 0, 0.6917], ["S", "3a", 0, 0, 0.9327], ["S", "9b", 0.154, 0.846, 0.769], ["S", "9b", 0.1544, 0.8456, 0.2695], ["S", "9b", 0.1791, 0.8209, 0.0225], ["S", "9b", 0.1793, 0.8207, 0.5222]], "relaxed_in": "r²SCAN", "starting_structure": "a guess, made by putting other elements into another crystal's structure, and relaxing or resizing it with learned potentials"}, "ground_state": {"method": "r²SCAN", "program": "dft", "energy_above_hull_meV_per_atom": 8, "magnetic_order": "ferromagnetic"}, "notes_on_the_results": {"notes": ["The gradients are for atoms at rest. Vzz is the tensor's principal value of largest size, in 10²¹ V/m², and η its asymmetry. C_Q is the size of eQVzz/h, for ⁶⁹Ga, which has spin 3/2 and Q = +171 mb (Stone, IAEA, INDC(NDS)-0833, 2021). A site's number counts its element's sites in the structure's order. None is given as a value, since a gradient at Ga didn't settle.", "The gradient at Ga didn't settle, since its Vzz of about +0.13 changes by 0.04 on a coarser mesh of k-points.", "Vzz at other sites: Zn1 +0.12, Zn2 −0.07, Zn3 −0.06, Cr1 −1.08, Cr2 −0.89, Cr3 −1.12, Cr4 −1.06 (with η = 0.89, so of unsure sign), S1 +2.91, S2 +2.86, S3 +8.04, S4 +3.37, S5 +3.01, S6 +8.04, S7 +3.27, S8 +3.03.", "At another element's site that isn't called unsure, a coarser mesh of k-points may change the gradient by up to a quarter, or by 0.04 × 10²¹ V/m² where it is small.", "The remaining notes are on the crystal's structure and ground state.", "The ground state's Fermi level lies about 1.0 eV above a gap of about 0.6 eV, with 1 electron between them for every 28 atoms."]}, "run_times": {"this_property": ["r²SCAN single point with electric field gradients, 2 runs (28 atoms, spin-polarised): 57 s (108 k-points) and 68 s (242 k-points) on 16 vCPUs (AMD EPYC)."]}}